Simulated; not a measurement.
{"subject": "Diffusion of one Ru adatom on two layers of pseudomorphic Cu on Mo(110)", "series": ["Adatoms on two layers of pseudomorphic Cu on Mo(110), in which the adatom changes", "Ru adatoms on Mo(110), with a pseudomorphic cap beneath them, in which the cap changes"], "substrate": "The cell has Cu₃₂Mo₄₈ and one adatom, in 10.89 × 10.89 Å at 109°, and is 24.4 Å high. It was cut from the bcc crystal (a = 3.143 Å in r²SCAN+rVV10), with close-packed rows along x, and its lowest 32 atoms are held. The added element's arrangement is a chosen model, begun on the sites that continue the metal's own stacking, and wasn't compared with others, such as mixed, clustered or misfitted ones. The clean slab was relaxed in each semilocal method, also from one random shake, after which it distorted by up to 0.65 Å in r²SCAN+rVV10 (which lowers the cell by 0.25 eV). Each method keeps its own lowest structure, and the others' began from r²SCAN+rVV10's. No other reconstruction was tried, whatever the real face does.", "method": {"r²SCAN+rVV10": "Plane-wave PAW in the DFT code, with a cutoff of 450 eV (the middle of a smooth one), 3 × 3 k-points centred on Γ, Gaussian smearing of 0.15 eV extrapolated to zero, and a dipole correction. Spin is collinear, with a free moment. Each site and saddle is converged to 0.03 eV/Å on DFT's own forces, and each saddle's DFT curvature along its path is negative or nearly zero, unless a doubt says otherwise. Forces had an SCF tolerance of 1e-6 eV an atom, which is looser than the default. Each energy had the default, and the program's search for lower electronic states.", "PBEsol": "Converged in the same way at its own lattice constant (-0.4%), with a cutoff of 420 eV. Its points began at r²SCAN+rVV10's, and it had no search of its own for other sites or paths.", "RPBE": "Converged in the same way at its own lattice constant (+1.0%), with a cutoff of 420 eV. r²SCAN+rVV10's points didn't give its barriers, so it had a search of its own, from those paths.", "search": "The learned potential PET-MAD-S v1.6.0, corrected to this case's 249 r²SCAN+rVV10 points, proposed the structures. From 11 unlike places it found 7 sites and traced 20 paths between sites, and 7 exchanges with one surface atom, of which DFT followed the lowest if it came within about 0.6 eV of the hops. Every energy here is DFT's, but which sites a saddle joins, and the stability of each point in other directions, rest on that corrected potential.", "left_out": "The energies have no zero-point or thermal part, and no spin–orbit coupling. The cell is neutral, and the surface has no defects but those named."}, "known_errors": ["No measurement on a strained, capped, alloyed or partly covered metal was compared. Against 87 measured barriers on flat faces, mostly of metals, r²SCAN+rVV10's median error is 26% (0.08 eV), more often too high than too low, which misses our mark of 20%. Between cases that share an adatom or a substrate and differ by over 0.1 eV, it has the right order in 169 of 186 pairs, with a mean error of 47% of the mean difference. The measurements have errors too, and those of different laboratories sometimes differ severalfold. On the 67 that all three have, the median errors are 25% in r²SCAN+rVV10, 26% in PBEsol and 19% in RPBE.", "Against 26 measured adsorption energies of metal atoms, nearly all on metals, r²SCAN+rVV10's median error is 26% (0.53 eV; always guessing the measured median gives 15%), and it binds too strongly in 21. That misses our mark of 10%.", "A harder search from other starts, begun on another potential, was made for 24 random cases of this sort. It changed none of 31 barriers by over 0.03 eV, and 2 more had a value in only one of the searches. Rearranged structures are only met by chance, and it met one over 0.1 eV below the usual search's lowest in 1 of those cases. In one its lowest site was 1.6 eV (20%) higher.", "In 15 random cases on flat metals, two more layers with a finer k-mesh and more vacuum changed barriers by a mean of 0.01 eV (2% of their mean size) and at most 0.03 eV, and adsorption energies by a mean of 0.04 eV (1% or less of their mean size) and at most 0.14 eV. In 1 case the larger cell gave no barrier. In one more the two cells' lowest sites were unlike structures, 2.8 eV apart.", "In 11 random cases on flat metals, a wider cell changed barriers by a mean of 0.01 eV (3% of their mean size) and at most 0.07 eV, and adsorption energies by a mean of 0.04 eV (1% of their mean size) and at most 0.11 eV. In one more the two cells' lowest sites were unlike structures, 1.1 eV apart."], "meanings": "An adsorption energy is from the clean slab and the free atom, and is negative where the atom binds. A barrier for hopping is the highest saddle on the lowest route that was found from the adatom's lowest site to a copy of it, less that site's energy. A structure counts as rearranged, and not as a site, if an atom of the slab has left its place, or if the adatom lies over 2 Å below where it would touch the slab from above (by covalent radii). In an exchange the adatom takes a surface atom's place, and that atom becomes the adatom. Its barrier also counts from the lowest site.", "doubts": ["Some of these results are doubtful; see the notes after them."], "energies_eV": {"barrier for hopping, in any other direction": {"r²SCAN+rVV10": 0.405, "PBEsol": 0.409}, "barrier for exchange with a surface atom": {"r²SCAN+rVV10": 0.349, "PBEsol": 0.396}, "adsorption energy": {"RPBE": -3.689}}, "not_found": ["r²SCAN+rVV10 has no barrier for hopping in the easiest direction, as it didn't converge on a saddle at the top of the path.", "RPBE has no barrier for hopping in the easiest direction, as the paths that were tried lead down into a rearranged structure.", "The adsorption energy isn't given in r²SCAN+rVV10 and PBEsol, as the adatom seems to set off a change of the whole top layer, which the clean slab lacks.", "The adsorption energy in the rearranged structure isn't given in r²SCAN+rVV10, as the adatom seems to set off a change of the whole top layer, which the clean slab lacks."], "routes_in_r²SCAN+rVV10": {"barrier for hopping, in any other direction": "The route runs across [001]. On the corrected potential the route has 3 moves, of 2.7, 2.9 and 2.4 Å, and advances by (1.8, -5.1) Å.", "barrier for exchange with a surface atom": "On the corrected potential the Cu atom that is pushed out ends 2.7 Å from where the adatom was, across [001]."}, "sites_and_saddles_in_r²SCAN+rVV10": {"lowest site": {"nearest_neighbours_A": "1 Cu at 2.45, 1 Cu at 2.47, 1 Cu at 2.48, 1 Cu at 2.52, 1 Cu at 2.61, 1 Cu at 2.70, 1 Cu at 2.75, 1 Cu at 2.94", "height_over_the_clean_slab's_outermost_atom_A": 0.13, "most_displaced_atom_of_the_slab": "Cu, by 1.29 Å, with its neighbours 1 Cu at 2.37, 1 Cu at 2.40, 1 Cu at 2.47, 1 Ru at 2.52, 1 Cu at 2.53, 1 Cu at 2.61, 1 Cu at 2.64, 1 Cu at 2.75 Å", "adatom's_Bader_charge_e": -0.12, "adatom's_Hirshfeld_moment_muB": 1.62, "cell's_moment_muB": 1.98, "atoms_around_the_adatom_A": "Ru 0.00 0.00 0.00; Cu -1.38 0.55 -1.95; Cu -1.52 -1.95 0.10; Cu 1.35 0.45 -2.03; Cu 2.44 -0.61 -0.09; Cu -0.61 2.54 -0.02; Cu 1.87 1.93 -0.20; Cu -0.23 -1.94 -1.94; Cu 1.08 -2.74 -0.07; Cu -2.77 1.37 -0.13; Cu 0.60 3.06 -2.01; Cu 2.49 -2.07 -1.99; Cu -3.72 -0.94 -0.06; Cu -2.85 -2.06 -1.99; Mo 0.58 -0.78 -4.06"}, "saddle of the hop in another direction": {"energy_over_the_lowest_site_eV": 0.405, "nearest_neighbours_A": "1 Cu at 2.40, 1 Cu at 2.42, 1 Cu at 2.43, 1 Cu at 2.52, 1 Cu at 2.54, 1 Cu at 2.63, 1 Cu at 2.68", "height_over_the_clean_slab's_outermost_atom_A": 0.08, "most_displaced_atom_of_the_slab": "Cu, by 1.01 Å, with its neighbours 1 Cu at 2.33, 1 Cu at 2.38, 1 Cu at 2.40, 1 Ru at 2.42, 1 Cu at 2.54, 1 Cu at 2.58, 1 Cu at 2.76 Å", "adatom's_Bader_charge_e": -0.12, "adatom's_Hirshfeld_moment_muB": 1.54, "cell's_moment_muB": 1.85, "adatom's_rough_share_of_the_motion_along_the_path": 0.31, "atoms_around_the_adatom_A": "Ru 0.00 0.00 0.00; Cu 0.62 2.22 0.68; Cu 1.22 -2.08 -0.18; Cu -1.25 0.67 -1.97; Cu -2.42 -0.71 -0.09; Cu 1.78 0.08 -1.81; Cu -0.35 -1.71 -1.96; Cu -2.02 1.76 0.06; Cu 2.76 1.58 -0.18; Cu -1.20 -2.96 -0.15; Cu 0.86 2.68 -1.77; Cu 3.49 -0.93 -0.16; Cu -0.76 3.86 -0.13; Cu -2.92 -2.00 -1.98; Mo 0.78 -0.76 -4.01"}, "saddle of the exchange": {"energy_over_the_lowest_site_eV": 0.349, "nearest_neighbours_A": "1 Cu at 2.47, 1 Cu at 2.48, 1 Cu at 2.50, 1 Cu at 2.51, 2 Cu at 2.63, 2 Cu at 2.72", "height_over_the_clean_slab's_outermost_atom_A": -0.02, "most_displaced_atom_of_the_slab": "Cu, by 2.08 Å, with its neighbours 1 Cu at 2.37, 1 Cu at 2.40, 1 Cu at 2.42, 1 Cu at 2.45, 1 Ru at 2.47, 1 Cu at 2.58, 1 Cu at 2.79 Å", "adatom's_Bader_charge_e": -0.13, "adatom's_Hirshfeld_moment_muB": 1.88, "cell's_moment_muB": 2.5, "adatom's_rough_share_of_the_motion_along_the_path": 0.02, "atoms_around_the_adatom_A": "Ru 0.00 0.00 0.00; Cu 2.17 1.18 0.19; Cu -2.17 -1.18 0.19; Cu 0.76 1.61 -1.76; Cu -0.76 -1.62 -1.76; Cu 1.86 -0.93 -1.61; Cu -1.87 0.93 -1.61; Cu 0.86 -2.58 -0.09; Cu -0.87 2.58 -0.10; Mo 0.00 0.00 -3.76; Cu 1.51 3.49 0.10; Cu -1.53 -3.49 0.10; Cu 3.31 -2.15 0.01; Cu -3.32 2.15 0.02; Cu 3.37 1.33 -1.90; Cu -3.37 -1.33 -1.90"}, "end of the exchange": {"energy_over_the_lowest_site_eV": 0.0, "nearest_neighbours_A": "1 Cu at 2.45, 1 Cu at 2.47, 1 Cu at 2.48, 1 Cu at 2.52, 1 Cu at 2.61, 1 Cu at 2.70, 1 Cu at 2.75", "height_over_the_clean_slab's_outermost_atom_A": 0.13, "most_displaced_atom_of_the_slab": "Cu, by 2.04 Å, with its neighbours 1 Cu at 2.40, 1 Cu at 2.41, 1 Cu at 2.42, 1 Ru at 2.47, 1 Cu at 2.49, 1 Cu at 2.51, 1 Cu at 2.71 Å", "place": "in the place of the atom that it pushed out", "adatom's_Bader_charge_e": -0.12, "adatom's_Hirshfeld_moment_muB": 1.61, "cell's_moment_muB": 1.98, "atoms_around_the_adatom_A": "Ru 0.00 0.00 0.00; Cu 1.37 -0.56 -1.95; Cu 1.52 1.95 0.11; Cu -1.36 -0.45 -2.03; Cu -2.44 0.61 -0.09; Cu 0.61 -2.54 -0.01; Cu -1.87 -1.93 -0.19; Cu 0.24 1.94 -1.93; Cu -1.08 2.73 -0.06; Cu 2.75 -1.36 -0.13; Cu -0.60 -3.05 -2.01; Cu -2.48 2.07 -1.99; Cu 3.71 0.95 -0.05; Cu 2.86 2.06 -1.98; Mo -0.59 0.79 -4.05"}, "other site 1": {"energy_over_the_lowest_site_eV": 0.041, "nearest_neighbours_A": "1 Cu at 2.45, 1 Cu at 2.46, 1 Cu at 2.47, 1 Cu at 2.49, 1 Cu at 2.53, 1 Cu at 2.60, 1 Cu at 2.64, 1 Cu at 2.89, 1 Cu at 2.90", "height_over_the_clean_slab's_outermost_atom_A": 0.1, "most_displaced_atom_of_the_slab": "Cu, by 1.29 Å, with its neighbours 2 Cu at 2.37, 1 Cu at 2.40, 1 Ru at 2.47, 1 Cu at 2.51, 1 Cu at 2.60, 1 Cu at 2.72 Å", "adatom's_Bader_charge_e": -0.15, "adatom's_Hirshfeld_moment_muB": 1.36, "cell's_moment_muB": 1.65, "atoms_around_the_adatom_A": "Ru 0.00 0.00 0.00; Cu -1.41 0.46 -1.95; Cu 1.32 0.46 -2.02; Cu 0.63 -2.38 0.12; Cu -0.72 2.38 0.03; Cu -1.96 -1.59 0.05; Cu 1.82 1.86 -0.12; Cu 2.55 -0.65 -0.14; Cu -2.75 0.89 0.00; Cu -0.62 -2.10 -1.91; Cu 1.99 -2.09 -1.97; Cu 0.41 2.97 -1.97; Mo 0.37 -0.82 -3.98; Cu -2.34 2.91 -1.81"}, "other site 2": {"energy_over_the_lowest_site_eV": 0.257, "nearest_neighbours_A": "1 Cu at 2.36, 1 Cu at 2.43, 1 Cu at 2.44, 1 Cu at 2.54, 1 Cu at 2.62, 1 Cu at 2.63, 1 Cu at 2.70", "height_over_the_clean_slab's_outermost_atom_A": 0.03, "most_displaced_atom_of_the_slab": "Cu, by 1.24 Å, with its neighbours 1 Cu at 2.37, 1 Cu at 2.38, 1 Ru at 2.44, 1 Cu at 2.45, 2 Cu at 2.53, 1 Cu at 2.70 Å", "adatom's_Bader_charge_e": -0.15, "adatom's_Hirshfeld_moment_muB": 1.43, "cell's_moment_muB": 1.62, "atoms_around_the_adatom_A": "Ru 0.00 0.00 0.00; Cu 1.28 0.09 -1.98; Cu -1.32 2.03 0.13; Cu 0.51 -2.38 0.16; Cu -1.86 0.33 -1.70; Cu -2.08 -1.60 0.06; Cu 2.11 1.56 -0.13; Cu 2.55 -0.89 -0.04; Cu -0.73 -2.18 -1.86; Cu 0.44 2.67 -1.68; Cu 2.20 -2.58 -1.71; Cu -3.62 1.42 -0.10; Mo 0.23 -1.02 -3.94; Cu -0.28 4.11 0.17; Mo -0.67 1.55 -3.82"}, "rearranged structure": {"energy_over_the_lowest_site_eV": -1.545, "place": "beneath the surface", "nearest_neighbours_A": "1 Mo at 2.45, 1 Cu at 2.59, 1 Cu at 2.63, 1 Mo at 2.65, 1 Cu at 2.70, 1 Cu at 2.73, 1 Cu at 2.81, 1 Cu at 2.82, 1 Cu at 2.84, 1 Mo at 2.88", "height_over_the_clean_slab's_outermost_atom_A": -1.79, "most_displaced_atom_of_the_slab": "Cu, by 2.63 Å, with its neighbours 1 Cu at 2.39, 1 Cu at 2.40, 1 Cu at 2.46, 1 Cu at 2.51, 1 Mo at 2.52, 1 Cu at 2.61, 1 Mo at 2.62, 1 Ru at 2.70, 1 Mo at 2.77 Å", "adatom's_Bader_charge_e": -0.38, "adatom's_Hirshfeld_moment_muB": 0.0, "atoms_around_the_adatom_A": "Ru 0.00 0.00 0.00; Mo 0.62 1.19 -2.05; Cu -1.61 0.36 2.00; Cu 1.68 -1.24 1.60; Mo -1.11 -1.34 -2.00; Cu -2.69 -0.12 -0.08; Cu -0.85 -1.87 1.79; Cu 0.07 1.96 2.01; Cu 0.65 -2.74 0.02; Cu 1.10 2.61 -0.04; Mo 1.60 -1.35 -1.98; Cu -1.58 2.42 0.19; Cu 2.26 1.25 1.65; Cu 3.10 -0.18 0.00; Mo -2.09 1.24 -2.11; Cu -2.09 -2.67 -0.06; Mo 3.35 1.21 -2.12; Cu -3.50 -1.45 1.73"}}, "in_the_other_searches": {"RPBE": {"lowest site": {"nearest_neighbours_A": "1 Cu at 2.40, 2 Cu at 2.45, 1 Cu at 2.59, 1 Cu at 2.60, 1 Cu at 2.70, 1 Cu at 2.75", "size_of_the_adatom's_moment_muB": 0.91}}}, "clean_surface": {"work_function_eV": {"r²SCAN+rVV10": 4.33, "PBEsol": 4.4, "RPBE": 4.11}, "top_layer's_d_band_centre_from_the_Fermi_level_eV": {"r²SCAN+rVV10": {"Cu": -2.27}}}, "free_atom": {"moment_muB": {"r²SCAN+rVV10": 4.0, "PBEsol": 4.0, "RPBE": 4.0}}, "notes_on_the_results": {"doubts": ["The search in r²SCAN+rVV10 ended with a site or path that DFT hadn't converged and that might change a barrier.", "The search met a structure in which the atom has gone beneath the surface, or displaced or reacted with its atoms, and which is 1.54 eV lower in r²SCAN+rVV10 and 1.68 eV lower in RPBE. So any barriers are those of a metastable adatom, and the barrier to that structure, which wasn't calculated, may be lower.", "In r²SCAN+rVV10 a path between sites that is lower than the hop leads down into a rearranged structure, on the corrected potential. It wasn't counted as a hop, so the atom may well sink or react before it hops, and no rates are given.", "At the lowest site one of the slab's atoms has moved by 1.3 Å, so the adatom is partly embedded or the surface has buckled under it.", "At the lowest site an atom far from the adatom has moved by 0.4 Å, so its energy probably depends on the cell's size.", "At the saddle of the hop in another direction an atom far from the adatom has moved by 0.4 Å, so its energy probably depends on the cell's size.", "The methods give the adatom unlike spins at its lowest site, with 1.6 μB in r²SCAN+rVV10, 0.0 μB in PBEsol and 0.9 μB in RPBE."]}, "run_times": ["r²SCAN+rVV10 relaxation of a bulk metal in the DFT code (1 atoms): 9 s on 8 vCPUs (AMD EPYC).", "r²SCAN+rVV10 relaxation of a clean slab (80 atoms): 621 s on 16 vCPUs (AMD EPYC).", "search for sites and paths on the learned potential PET-MAD-S v1.6.0 (81 atoms): 278 s on 8 vCPUs (AMD EPYC).", "r²SCAN+rVV10 single points that steer the search in the DFT code, 43 runs (81 atoms): 220 to 1,020 s each on 16 vCPUs (AMD EPYC, AMD EPYC 9755, AMD EPYC 9R45, Intel Xeon, Intel Xeon 6975P-C, Intel Xeon Platinum 8375C).", "search for sites and paths on the learned potential PET-MAD-S v1.6.0, corrected to the DFT points so far, 9 runs (81 atoms): 56 to 12,123 s each on 8 vCPUs (AMD EPYC, Intel Xeon).", "search for sites and paths on the learned potential PET-MAD-S v1.6.0, corrected to the DFT points so far, 24 runs (81 atoms): 511 to 3,602 s each on 16 vCPUs (AMD EPYC, Intel Xeon).", "r²SCAN+rVV10 points that settle a minimum, and its search for lower states, in the DFT code, 7 runs (81 atoms): 897 to 3,964 s each on 16 vCPUs (AMD EPYC, AMD EPYC 9755, Intel Xeon, Intel Xeon 6975P-C, Intel Xeon Platinum 8488C).", "r²SCAN+rVV10 points that settle a saddle, and its search for lower states, in the DFT code, 19 runs (81 atoms): 444 to 4,807 s each on 16 vCPUs (AMD EPYC, AMD EPYC 9755, Intel Xeon).", "r²SCAN+rVV10 single point of a clean slab, with the search for lower states, in the DFT code (80 atoms): 776 s on 16 vCPUs (AMD EPYC).", "r²SCAN+rVV10 states of a free atom in the DFT code (1 atoms): 40 s on 8 vCPUs (AMD EPYC).", "PBEsol relaxation of a bulk metal in the DFT code (1 atoms): 7 s on 8 vCPUs (AMD EPYC).", "PBEsol relaxation of a clean slab, 2 runs (80 atoms): 61 to 275 s each on 16 vCPUs (AMD EPYC).", "PBEsol single point of a clean slab, with the search for lower states, in the DFT code (80 atoms): 536 s on 16 vCPUs (AMD EPYC).", "PBEsol states of a free atom in the DFT code (1 atoms): 14 s on 8 vCPUs (AMD EPYC).", "PBEsol points that settle a minimum, and its search for lower states, in the DFT code, 3 runs (81 atoms): 648 to 1,482 s each on 16 vCPUs (AMD EPYC, Intel Xeon).", "PBEsol points that settle a saddle, and its search for lower states, in the DFT code, 4 runs (81 atoms): 1,084 to 2,909 s each on 16 vCPUs (AMD EPYC, Intel Xeon).", "RPBE relaxation of a bulk metal in the DFT code (1 atoms): 7 s on 8 vCPUs (AMD EPYC).", "RPBE relaxation of a clean slab, 2 runs (80 atoms): 58 to 340 s each on 16 vCPUs (AMD EPYC).", "RPBE single point of a clean slab, with the search for lower states, in the DFT code (80 atoms): 577 s on 16 vCPUs (AMD EPYC).", "RPBE states of a free atom in the DFT code (1 atoms): 16 s on 8 vCPUs (AMD EPYC).", "RPBE points that settle a minimum, and its search for lower states, in the DFT code, 16 runs (81 atoms): 520 to 2,393 s each on 16 vCPUs (AMD EPYC, AMD EPYC 9755, Intel Xeon, Intel Xeon 6975P-C).", "RPBE points that settle a saddle, and its search for lower states, in the DFT code, 23 runs (81 atoms): 490 to 3,024 s each on 16 vCPUs (AMD EPYC, AMD EPYC 9755, Intel Xeon, Intel Xeon 6975P-C, Intel Xeon Platinum 8488C).", "RPBE single points that steer the search in the DFT code, 45 runs (81 atoms): 192 to 804 s each on 16 vCPUs (AMD EPYC, AMD EPYC 9755, Intel Xeon, Intel Xeon 6975P-C, Intel Xeon Platinum 8259CL, Intel Xeon Platinum 8375C, Intel Xeon Platinum 8488C).", "RPBE points that settle a saddle, and its search for lower states, in the DFT code, 3 runs (81 atoms): 58 to 110 s each on one H100.", "RPBE points that settle a minimum, and its search for lower states, in the DFT code, 2 runs (81 atoms): 54 to 87 s each on one H100.", "r²SCAN+rVV10 single points that steer the search in the DFT code, 6 runs (81 atoms): 14 to 19 s each on one H100.", "r²SCAN+rVV10 points that settle a saddle, and its search for lower states, in the DFT code, 3 runs (81 atoms): 56 to 131 s each on one H100.", "PBEsol points that settle a saddle, and its search for lower states, in the DFT code (81 atoms): 55 s on one H100.", "RPBE single points that steer the search in the DFT code, 11 runs (81 atoms): 15 to 25 s each on one H100."]}